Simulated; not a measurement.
{"formula": "Ca3PBr3", "space_group": "I4_132", "property": "spin–orbit splittings at the band edges", "method": {"name": "r²SCAN with spin–orbit coupling", "program": "our DFT code", "known_error": "In our tests on 11 semiconductors with no atom heavier than tellurium, r²SCAN's split-off energies were typically 5% under the measured ones (in Carrier and Wei, arXiv:cond-mat/0403409), while its gaps are usually too narrow, and its spin splittings have had only one test against measurement (Sakano et al., arXiv:1205.3005)."}, "notes": ["The bands, and so the gap, were made self-consistent with spin–orbit coupling, with no atom moved.", "The remaining notes are on the crystal's structure and ground state.", "The gap in r²SCAN+rVV10 is typically 20 to 30% too narrow, by our tests."], "structure": {"cell": {"a": 11.709}, "sites": [["Ca", "24g", 0.125, 0.1159, 0.3659], ["P", "8a", 0.125, 0.125, 0.125], ["Br", "24h", 0.125, 0.3772, 0.8728]], "relaxed_in": "r²SCAN+rVV10", "starting_structure": "a guess, made by putting other elements into another crystal's structure, and relaxing or resizing it with learned potentials"}, "values": {"r²SCAN_gap_without_the_coupling_eV": 2.35, "r²SCAN_gap_with_the_coupling_eV": 2.35, "valence_top_at": "H", "conduction_bottom_at": "Γ", "valence_spin_splitting_meV": 0, "conduction_spin_splitting_meV": 0}, "ground_state": {"method": "r²SCAN+rVV10", "program": "our DFT code", "energy_above_hull_meV_per_atom": 0, "magnetic_order": "none"}, "notes_on_the_results": {"notes": ["Without the coupling, neither edge is a threefold level that lies clear of the other bands, so no split-off energy is given.", "Spins at the valence edge: the band's two branches lie within 1 meV of each other. At H the level is fourfold, or nearly, so no one linear coefficient describes it.", "Spins at the conduction edge: the band's two branches lie within 1 meV of each other. At Γ the level is fourfold, or nearly, so no one linear coefficient describes it.", "The remaining notes are on the crystal's structure and ground state.", "An estimate puts this formula's other structure higher. It rests on a stored DFT result in ABINIT's r²SCAN, shifted by a fit to the scale of our DFT code's r²SCAN+rVV10. Only the shift depends on a structure that a learned potential relaxed."]}, "run_times": {"this_property": ["Our DFT code, r²SCAN single point, 2 runs (28 atoms): 60 s (3×3×3 k-mesh) and 1.7 min (4×4×4 k-mesh) on 4 vCPUs (Intel Xeon).", "Our DFT code, r²SCAN single point with band energies (28 atoms, 3×3×3 k-mesh, bands at 8 k-points): 24 s on 16 vCPUs (Intel Xeon).", "Our DFT code, r²SCAN single point with band energies (28 atoms, 3×3×3 k-mesh, bands at 4 k-points): 41 s on 4 vCPUs (Intel Xeon).", "Our DFT code, r²SCAN+SOC single point with band energies (28 atoms, 3×3×3 k-mesh, with a search for the band edges over many further k-points): 4.0 min on 16 vCPUs (Intel Xeon).", "Together these used 83 vCPU-minutes."]}}